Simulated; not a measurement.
{"formula": "ZnFe2O4", "space_group": "Fd-3m", "property": "the electronic and static permittivities, Born charges and optical vibrations at Γ", "method": {"name": "the dielectric response, starting from the crystal as relaxed in PBE", "program": "our DFT code", "run_in": "PBE", "as_run": ["Our DFT code calculated the response to a field and the vibrations at Γ by perturbation theory in PBE, for the relaxed crystal, in its magnetic order and averaged over that order's domains."], "by_quantity": ["birefringence: PBE, of the electrons alone, at long wavelengths; in size", "refractive index: PBE, of the electrons alone, at long wavelengths"], "in_general": "Perturbation theory gives the electronic permittivity and, except in most magnets, the Born charges. Where it can't take the ground state's functional, another stands in. Harmonic vibrations give the ions' part. Against measurements, r²SCAN's electronic permittivity was typically 5% off (HSE06's 2%), at worst 31% high or 66% low, and the top frequency 3%. Across 120 crystals, r²SCAN's static permittivity was typically 4% off below 20, and 21% above. Our DFT code gives the electrons' response and force constants. A repeat uses VASP. Our own scripts take slopes where runs give only forces or Berry phases, impose symmetry and sum rules, find the modes, and apply Gonze and Lee's formulas.", "caveats": ["In our tests r²SCAN's ε∞ was 7% above measurement in GaAs, but 29% in Cu₂O, whose band edge has d states."]}, "notes": ["Our DFT code calculated the response to a field and the vibrations at Γ by perturbation theory in PBE, for the relaxed crystal, in its magnetic order and averaged over that order's domains."], "caution": "Some of these results are doubtful; see the notes after them.", "values": {"electronic_permittivity": 15.22, "static_permittivity": 41.4, "refractive_index": 3.902, "birefringence": 0, "lowest_optical_vibration_at_Γ_in_cm⁻¹": 90, "highest_vibration_at_Γ_without_the_longitudinal_shift_in_cm⁻¹": 590, "highest_vibration_at_Γ_with_the_longitudinal_shift_in_cm⁻¹": 590}, "structure": {"origin_choice": 2, "cell": {"a": 8.493}, "sites": [["Zn", "8a", 0.125, 0.125, 0.125], ["Fe", "16d", 0.5, 0.5, 0.5], ["O", "32e", 0.2608, 0.2608, 0.2608]], "relaxed_in": "PBE", "starting_structure": "a measured one from the Crystallography Open Database"}, "notes_on_the_results": {"notes": ["Electronic permittivity ε∞, with the ions held: 15.22. Well below the gap and above the vibrations, the mean gives a refractive index of 3.902. In PBE, whose gaps are usually too narrow, the least direct gap is only 0.37 eV, so the index and the figures that follow from it may be too large. In our tests r²SCAN's ε∞ was 7% above measurement in GaAs, but 29% in Cu₂O, whose band edge has d states.", "Born charges in e, as means over directions: Zn +2.68, Fe +4.47 (principal values +3.53, +3.53 and +6.35), O −2.91.", "Static permittivity, with the ions free and the cell held: 41.4. Of the 26.2 that the ions add to the mean, 22.4 comes from the vibration at 264 cm⁻¹ (kinetic energy 56% O, 30% Fe and 14% Zn) and 3.18 from that at 302 cm⁻¹ (65% Fe, 23% O and 12% Zn). The lowest vibration that adds 0.1 or more is at 140 cm⁻¹ (46% Fe and 45% Zn), and adds 0.25. The polar vibrations' mean frequency, weighted by what each adds and taken over inverse squares, is 266 cm⁻¹.", "Optical vibrations at Γ, without the longitudinal shift, in cm⁻¹: 90 (×3), 140* (×3), 160 (×3), 174 (×2), 248 (×3), 264* (×3), 301 (×2), 302* (×3), 310 (×3), 354, 358 (×3), 435 (×2), 464* (×3), 485 (×3), 581, 590. Those marked * are infrared-active. The lowest one's kinetic energy is 98% Fe, and the highest one's 100% O. With the field that a long polar wave brings, the polar vibrations reach 485 cm⁻¹ at most, so the highest frequency is still the 590 of one that isn't polar."], "on_the_method": {"caveats": ["In PBE, whose gaps are usually too narrow, the least direct gap is only 0.37 eV, so the index and the figures that follow from it may be too large."]}}, "run_times": {"this_calculation": ["Our DFT code, PBE DFPT Γ-point phonons, permittivity and Born charges with their ground state (28 atoms, 150 k-points, 600-point k-mesh for the field's response in a reduced basis, spin-polarised): 94 min on 32 vCPUs (Intel Xeon)."]}}